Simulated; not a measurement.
{"formula": "AgPdO(PO4)", "space_group": "P-1", "property": "altermagnetism and spin splitting", "method": {"name": "r²SCAN", "program": "dft", "known_error": "Its classing of a given order agreed with a second analysis for all 137 antiferromagnets in our tests, so it is as sure as the calculated order and structure."}, "notes": ["The remaining notes are on the crystal's structure and ground state.", "r²SCAN can choose the wrong magnetic order, or give one to a crystal that really has none."], "caution": "The crystal's structure or ground state is in some doubt; see the notes after the results.", "values": {"is_altermagnet": false, "largest_spin_moment_within_a_sphere_μB": 0.72}, "structure": {"cell": {"a": 5.337, "b": 5.7, "c": 7.068, "alpha": 105.01, "beta": 105.74, "gamma": 103.17}, "sites": [["Ag", "2i", 0.3351, 0.6615, 0.2672], ["Pd", "1a", 0, 0, 0], ["Pd", "1b", 0, 0, 0.5], ["P", "2i", 0.3239, 0.6989, 0.7619], ["O", "2i", 0.1035, 0.6916, 0.871], ["O", "2i", 0.1202, 0.9361, 0.2655], ["O", "2i", 0.2633, 0.4266, 0.6145], ["O", "2i", 0.3219, 0.8918, 0.6453], ["O", "2i", 0.3878, 0.2295, 0.0675]], "relaxed_in": "r²SCAN", "starting_structure": "a calculated one from the Alexandria database"}, "ground_state": {"method": "r²SCAN", "program": "dft", "energy_above_hull_meV_per_atom": 44, "magnetic_order": "antiferromagnetic"}, "notes_on_the_results": {"notes": ["In the calculated order, spins are parallel out to 5.34 Å, and opposed in all of the Pd2–Pd2 pairs at 5.70 Å and in all at 6.86 Å. An element's sites are numbered as they come in the structure. The real crystal's pattern can be another.", "It isn't an altermagnet, since a translation takes one spin's atoms to the other's, which makes the two spins' bands the same at every k-point. None of the orders that were searched is one.", "The remaining notes are on the crystal's structure and ground state.", "The crystal's relaxation began in space group C2/c with 16 atoms in the primitive cell, and didn't keep that symmetry.", "Without a U, the gap in r²SCAN of a compound with moments on an open d shell can be several times too narrow."]}}